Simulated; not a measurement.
{"material": "amorphous Ge₂₂Si₁₆As₁₁S₄₃.₄Se₇.₇", "family": "chalcogenide glasses", "design": {"Ge": 22, "As": 11, "Sb": 0, "Si": 16, "Ga": 0, "chalcogens": {"S": 85, "Se": 15}}, "nominal_atomic_percent": {"Ge": 22, "Si": 16, "As": 11, "S": 43.35, "Se": 7.65}, "method": "A learned potential (a NEP fitted to r²SCAN-D3) cooled 16 melts of about 400 atoms from 1400 K at 0.5 K/ps in LAMMPS. The melts were cooled under 0.1 GPa, which was then released. The densities and neighbours are the potential's, at 300 K, over the 16 that stayed amorphous. The mean coordination counts an atom's neighbours, which lie within 1.18 times the sum of the covalent radii. The neighbours are counted in the same way. The rest are means over small cells, which the potential quenched faster. r²SCAN-D3 in the DFT code relaxed the atoms without spin, in a cell whose volume the potential had set, and HSE06 was run on the result. A gap lies between a cell's highest filled and lowest empty levels at Γ. The gap without tail states leaves about four orbitals per hundred atoms out of each band. The formation energy is from the elements' crystals, with no correction. The quench is many orders of magnitude faster than any real melt's, and the glass has no hydrogen or pores, so a deposited film may be denser or lighter. This composition may crystallise or unmix when it is really melted. In tests r²SCAN-D3 lowered the potential's resting cells by 20 to 75 meV/atom, so the potential's structures are approximate.", "check_against_measurements": {"summary": "This method's density was compared with 44 bulk chalcogenide glasses. It was 5% low on average and 12% low at worst, and a change between any two was off by 4.4% (root mean square). Between like glasses of one series it did no better than keeping the volume of an atom constant. The error follows the composition, for a reason that is unchecked. Ge–As–Se glasses with at most 25% Ge and at least 60% Se were 6 to 10% too light and GeS₂ 12%, while selenides with 33 to 40% Ge were within 2%, glasses with Ga within about 3%, and tellurides 0 to 5% too light. The number density is the same quantity over the known mean mass, so it has the same errors. No deposited film was compared, and nor was any gap, formation energy or coordination number.", "properties": {"density": {"bar": "met", "least_change_taken_as_resolved": "13%"}, "number density": {"bar": "met", "least_change_taken_as_resolved": "13%"}}}, "density_g_per_cm3": {"mean": 2.921, "standard_error": 0.016}, "atoms_per_nm3": {"mean": 36.153, "standard_error": 0.199}, "mean_coordination": {"mean": 2.847, "standard_error": 0.005}, "formation_energy_ev_per_atom": {"mean": -0.321, "standard_error": 0.008}, "r2scan_gap_ev": {"mean": 0.901, "standard_error": 0.131}, "r2scan_gap_without_tail_states_ev": {"mean": 1.954, "standard_error": 0.08}, "hse06_gap_ev": {"mean": 1.284, "standard_error": 0.154}, "hse06_gap_without_tail_states_ev": {"mean": 2.429, "standard_error": 0.079}, "each_glass_density_g_per_cm3": [2.924, 2.815, 2.842, 2.948, 2.922, 2.84, 2.929, 2.9, 2.913, 3.004, 2.873, 2.913, 2.977, 3.065, 2.978, 2.89], "neighbours": {"As": {"As": {"number": 1.582, "distance_angstrom": 2.497}, "Ge": {"number": 1.342, "distance_angstrom": 2.504}, "Si": {"number": 0.087, "distance_angstrom": 2.383}, "S": {"number": 0.055, "distance_angstrom": 2.275}, "Se": {"number": 0.047, "distance_angstrom": 2.452}}, "Ge": {"As": {"number": 0.671, "distance_angstrom": 2.504}, "Ge": {"number": 0.955, "distance_angstrom": 2.54}, "Si": {"number": 0.008, "distance_angstrom": 2.523}, "S": {"number": 1.47, "distance_angstrom": 2.338}, "Se": {"number": 0.479, "distance_angstrom": 2.463}}, "Si": {"As": {"number": 0.06, "distance_angstrom": 2.383}, "Ge": {"number": 0.011, "distance_angstrom": 2.523}, "Si": {"number": 0.039, "distance_angstrom": 2.603}, "S": {"number": 3.571, "distance_angstrom": 2.134}, "Se": {"number": 0.362, "distance_angstrom": 2.289}}, "S": {"As": {"number": 0.014, "distance_angstrom": 2.275}, "Ge": {"number": 0.746, "distance_angstrom": 2.338}, "Si": {"number": 1.318, "distance_angstrom": 2.134}}, "Se": {"As": {"number": 0.067, "distance_angstrom": 2.452}, "Ge": {"number": 1.378, "distance_angstrom": 2.463}, "Si": {"number": 0.757, "distance_angstrom": 2.289}}}, "small_cells": {"asked": 6, "relaxed": 6, "with_hse06": 6, "whose_relaxation_ended_early": 0, "with_crystalline_order": 0}, "run_times": ["a learned potential's quench at 0.5 K/ps in LAMMPS, 4 melts to a run, 4 runs (399 to 401 atoms): 6,349 to 7,077 s each on 4 vCPUs (AMD EPYC).", "a learned potential's quench of 6 small cells in LAMMPS (78 atoms): 237 s on 4 vCPUs (AMD EPYC).", "r²SCAN-D3 relaxation, 6 runs (78 to 83 atoms): 43 to 391 s each on 16 vCPUs (AMD EPYC, Intel Xeon).", "r²SCAN-D3 single point, 6 runs (78 to 83 atoms): 9 to 33 s each on 16 vCPUs (AMD EPYC, Intel Xeon).", "HSE06 single point, 6 runs (78 to 83 atoms): 19 to 66 s each on 16 vCPUs (AMD EPYC, Intel Xeon)."]}